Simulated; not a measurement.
{"formula": "SrCa4InAl5", "space_group": "P-6m2", "property": "Bader charges", "method": {"name": "r²SCAN, with Bader's analysis of the density", "program": "our DFT code", "known_error": "In our tests on over 100 crystals, our DFT code's and VASP's mean charges of an element differed by 0.01 e in the median, and by about 0.3 e at most, in perchlorates, where our DFT code's match a calculation with all the electrons."}, "notes": ["Sites are numbered by element in the order of the structure's list, and are given only where an element's atoms differ by 0.05 e or more.", "A Bader charge is not an oxidation state: in a salt it's usually smaller, and in an alloy it also counts how the atoms share the space.", "Our own script averages the atoms' charges, and gives any maximum of the density on a bond between two like atoms of a non-metal or metalloid to those atoms.", "Electrons between the atoms, as in an electride, count as an atom's unless the density has a maximum there."], "values": {"mean_charges_e": {"Sr": 1.18, "Ca": 1.28, "In": -2.16, "Al": -0.83}, "charges_of_unlike_sites_e": {"Al1": -1.22, "Al2": -0.57}, "mean_basin_volumes_Å3": {"Sr": 21.5, "Ca": 16.8, "In": 58.0, "Al": 28.7}}, "structure": {"cell": {"a": 5.636, "c": 10.547}, "sites": [["Sr", "1a", 0, 0, 0], ["Ca", "2h", "1/3", "2/3", 0.3294], ["Ca", "2i", "2/3", "1/3", 0.1944], ["In", "1c", "1/3", "2/3", 0], ["Al", "2g", 0, 0, 0.2997], ["Al", "3k", 0.8289, 0.1711, 0.5]], "relaxed_in": "r²SCAN", "starting_structure": "a calculated one from the Open Quantum Materials Database"}, "ground_state": {"method": "r²SCAN", "program": "our DFT code", "energy_above_hull_meV_per_atom": 30, "magnetic_order": "none"}, "run_times": {"this_property": ["Our DFT code, r²SCAN single point with Bader charges (11 atoms, 405 k-points): 33 s on 4 vCPUs (AMD EPYC)."]}}